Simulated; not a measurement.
{"formula": "KAl2VO6", "space_group": "C2/c", "property": "spin–orbit splittings at the band edges", "method": {"name": "r²SCAN with spin–orbit coupling", "program": "dft", "known_error": "In our tests on 11 semiconductors with no atom heavier than tellurium, r²SCAN's split-off energies were typically 5% under the measured ones (in Carrier and Wei, arXiv:cond-mat/0403409), while its gaps are usually too narrow, and its spin splittings have had only one test against measurement (Sakano et al., arXiv:1205.3005)."}, "notes": ["The bands, and so the gap, were made self-consistent with spin–orbit coupling, with no atom moved.", "The crystal has an inversion, which with time reversal keeps every level twofold, so no band's spins are split.", "Coordinates of k are in the reciprocal axes of the conventional cell.", "The remaining notes are on the crystal's structure and ground state.", "In a chromate or an alkali metal's vanadate, the gap in r²SCAN can be too wide, as four were by 15 to 23% in our tests."], "values": {"r²SCAN_gap_without_the_coupling_eV": 3.37, "r²SCAN_gap_with_the_coupling_eV": 3.37, "valence_top_at": "near k = (0.42, 0, −0.29)", "conduction_bottom_at": "zone-boundary point k = (0, 1, 0)", "valence_spin_splitting_meV": 0, "valence_spin_splitting_coefficient_α_eV_Å": 0, "conduction_spin_splitting_meV": 0, "conduction_spin_splitting_coefficient_α_eV_Å": 0}, "structure": {"cell": {"a": 8.626, "b": 11.386, "c": 5.99, "beta": 112.55}, "sites": [["K", "4e", 0, 0.1012, 0.25], ["Al", "8f", 0.1219, 0.4284, 0.1517], ["V", "4e", 0, 0.7982, 0.25], ["O", "8f", 0.0732, 0.2826, 0.0085], ["O", "8f", 0.1195, 0.4569, 0.4472], ["O", "8f", 0.1502, 0.1075, 0.7344]], "relaxed_in": "r²SCAN", "starting_structure": "a calculated one from the Alexandria database"}, "ground_state": {"method": "r²SCAN", "program": "dft", "energy_above_hull_meV_per_atom": 60, "magnetic_order": "none"}, "notes_on_the_results": {"notes": ["Without the coupling, neither edge is a threefold level that lies clear of the other bands, so no split-off energy is given."]}, "run_times": {"this_property": ["r²SCAN+SOC single point with band energies (20 atoms, 36 k-points, with a search for the band edges over many further k-points): 14 s on 16 vCPUs (Intel Xeon)."]}}